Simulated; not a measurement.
{"formula": "WCrP2", "space_group": "Imm2", "property": "relaxed structure and formation energy", "method": {"name": "r²SCAN", "program": "our DFT code", "known_error": "On magnetic metals in our tests, it missed measured formation enthalpies by 0.08 eV per atom and volumes by 2% on average. Its competing phases and elements may have used any of our builds. Put on one zero, their energies agreed within 0.13 meV per atom in nine of ten, but about one magnetic run in fifty ended in another state."}, "notes": ["A learned potential took the relaxation's first steps, and DFT finished it. No distortion of lower symmetry was looked for, except any that an order of spins or orbitals brings, so the crystal may be unstable against one.", "The values with spin–orbit coupling rest on a further run, with no atom moved and the spins started along c. All the others leave it out. In our tests on six compounds, our DFT code and VASP differed by 0.01 eV per atom on average in the coupling's effect on the formation energy.", "The hull is built from a list of measured and predicted phases of these elements, in the same method. Most of those were relaxed by a learned potential and then loosely by DFT, which in a few left the potential's cell as it was.", "In our tests the cohesive energies of 22 transition metals missed by 0.4 eV per atom on average, and a compound carries its elements' errors in proportion.", "The states at the Fermi level are averaged over about 0.1 eV.", "A label such as P1 counts that element's sites, in the structure's order.", "The formation energy is relative to bcc W, antiferromagnetic bcc Cr and black P (measured enthalpies usually start from red P or else from white P, which lies higher).", "r²SCAN puts the magnetic metals Cr, Fe and Co too low in energy beside many of their compounds, so one that has been made can seem unstable, most of all where that element is among its competing phases. In our tests, the formation energies of CoSb, Co₂P, Zr₂Co, HfCo₂, FeGe, FeSi and Cr₃Si lay about 0.1 to 0.2 eV per atom above measured ones, but those of Pt's alloys with Cr or Fe (CrPt₃, FePt, FePt₃ and Fe₃Pt) lay about as far below.", "r²SCAN can give a metal moments that are too large, or that the real one lacks, and can choose the wrong order."], "values": {"formation_energy_eV_per_atom": -0.423, "energy_above_hull_meV_per_atom": 91, "cohesive_energy_eV_per_atom": 4.98, "band_gap_eV": 0.0, "states_at_fermi_level_per_eV_per_atom": 0.3, "unenhanced_sommerfeld_coefficient_mJ_per_K2_per_mol_of_atoms": 0.7, "density_g_per_cm3": 8.95, "volume_Å3_per_atom": 13.8, "magnetic_order": "antiferromagnetic", "kind_of_order_is_decided_in_this_method": true, "net_moment_μB_per_formula_unit": 0.0, "formation_energy_with_spin_orbit_eV_per_atom": -0.408, "band_gap_with_spin_orbit_eV": 0.0, "states_at_fermi_level_with_spin_orbit_per_eV_per_atom": 0.29, "dimensions_of_bonding": 3, "is_polar": true, "nearest_neighbours_Å": {"Cr–P": 2.39, "W–P": 2.43}, "neighbours": {"W": "6 P (2 at 2.43 and 4 at 2.48 Å), 4 Cr (2 at 3.06 and 2 at 3.21 Å) and 4 W (2 at 3.19 and 2 at 3.22 Å) [WP₆ trigonal prism]", "Cr": "6 P (4 at 2.39 and 2 at 2.40 Å), 4 W (2 at 3.06 and 2 at 3.21 Å) and 4 Cr (2 at 3.19 and 2 at 3.22 Å) [CrP₆ trigonal prism]", "P1": "2 Cr at 2.40 Å and 4 W at 2.48 Å", "P2": "4 Cr at 2.39 Å and 2 W at 2.43 Å"}, "lowest_mixture_of_other_formulas": [{"formula": "CrP", "space_group": "Pnma", "share_of_atoms": 0.5, "formation_energy_eV_per_atom": -0.571, "structure_is_from": "the Materials Project"}, {"formula": "WP", "space_group": "P-6m2", "share_of_atoms": 0.5, "formation_energy_eV_per_atom": -0.426, "structure_is_by_analogy": true}], "energy_above_that_mixture_meV_per_atom": 76}, "structure": {"cell": {"a": 3.216, "b": 3.192, "c": 10.755}, "sites": [["W", "2a", 0, 0, 0], ["Cr", "2b", 0, 0.5, 0.2585], ["P", "2a", 0, 0, 0.5928], ["P", "2b", 0, 0.5, 0.8294]], "relaxed_in": "r²SCAN", "before_relaxation": {"source": "a calculated one from the Alexandria database", "space_group": "Imm2", "cell": {"a": 3.125, "b": 3.169, "c": 10.971}, "sites": [["W", "2a", 0, 0, 0], ["Cr", "2b", 0, 0.5, 0.2534], ["P", "2a", 0, 0, 0.593], ["P", "2b", 0, 0.5, 0.8287]]}}, "notes_on_the_results": {"notes": ["Through its 6 P, W shares faces with 2 W, edges with 2 W and 4 Cr, and corners with 4 W (W–P–W 132°) and 8 Cr. Through its 6 P, Cr shares faces with 2 Cr, edges with 4 W and 2 Cr, and corners with 8 W and 4 Cr (Cr–P–Cr 143°).", "The crystal lies 91 meV per atom above another structure of this formula, one from our own calculations in space group P6_3/mmc. That structure has a formation energy of −0.514 eV per atom and 14.4 Å³ per atom, and is listed with 8 atoms in its primitive cell. On its own mesh of k-points, that structure's gap is zero in r²SCAN (a full calculation may find another magnetic order, and a gap that differs by about 1 eV).", "It has no gap, as the valence and conduction bands overlap, by at least 0.64 eV.", "With spin–orbit coupling it has no gap, as the valence and conduction bands overlap by at least 0.63 eV. Without it there is none, as they overlap by at least 0.64 eV. The two overlaps come from different k-points, so a change in them needn't all be the coupling's."]}, "run_times": {"relaxation_and_ground_state": ["The learned potential PET-OMat, first guess at the structure, which DFT may not use (4 atoms): 8 s on 4 vCPUs (Intel Xeon).", "Our DFT code, r²SCAN single point, 7 runs: from 8 s (4 atoms, 768 k-points, light settings) to 24 s (8 atoms, 384 k-points, spin-polarised, light settings) on 4 vCPUs (Intel Xeon), summing to 1.7 min.", "Our DFT code, r²SCAN single point, 7 runs (8 atoms, spin-polarised): from 5 s to 19 s (both of those: 400 k-points, light settings) on 16 vCPUs, summing to 81 s.", "Our DFT code, r²SCAN relaxation, 4 runs (spin-polarised): from 6 s (8 atoms, 360 k-points, 5 steps) to 48 s (4 atoms, 3,969 k-points, 4 steps) on 16 vCPUs, summing to 75 s.", "Our DFT code, r²SCAN relaxation (4 atoms, 720 k-points, 7 steps): 19 s on 4 vCPUs (Intel Xeon).", "Our DFT code, r²SCAN single point with band energies, 4 runs (8 atoms, 832 k-points, spin-polarised): from 6 s (bands at 30 k-points) to 59 s (bands at 1,132 k-points) on 16 vCPUs, summing to 1.8 min.", "Our DFT code, r²SCAN single point with density of states (8 atoms, 168 k-points, 1,344-point k-mesh for the density of states, spin-polarised): 22 s on 16 vCPUs (Intel Xeon).", "Our DFT code, r²SCAN+SOC single point with density of states (8 atoms, 168 k-points, 1,344-point k-mesh for the density of states): 45 s on 16 vCPUs (Intel Xeon).", "Our DFT code, r²SCAN+SOC single point with band energies (8 atoms, 168 k-points, bands at 15 k-points): 7 s on 16 vCPUs (AMD EPYC).", "Together these used 98 vCPU-minutes."]}}